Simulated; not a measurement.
{"formula": "Ba13Sn8Si6As22", "space_group": "I-42m", "property": "relaxed structure and formation energy", "method": {"name": "r²SCAN+rVV10", "program": "dft"}, "notes": ["A learned potential took the relaxation's first steps, and DFT finished it. No distortion of lower symmetry was looked for, except any that an order of spins or orbitals brings, so the crystal may be unstable against one.", "The values with spin–orbit coupling rest on a further run, with no atom moved. All the others leave it out.", "The hull is built from a list of measured and predicted phases of these elements, in the same method. Most of those were relaxed by a learned potential and then loosely by DFT, which in a few left the potential's cell as it was.", "A label such as Ba1 counts that element's sites, in the structure's order.", "Our list of phases has no other structure of this formula, so none was compared."], "caution": "Some of these results are doubtful; see the notes after them.", "structure": {"cell": {"a": 14.488, "c": 13.624}, "sites": [["Ba", "2a", 0, 0, 0], ["Ba", "8i", 0.1675, 0.1675, 0.326], ["Ba", "16j", 0.1255, 0.367, 0.5844], ["Sn", "16j", 0.0497, 0.2279, 0.8334], ["Si", "4d", 0, 0.5, 0.25], ["Si", "8i", 0.0846, 0.0846, 0.5994], ["As", "4e", 0, 0, 0.2844], ["As", "8g", 0.1868, 0, 0.5], ["As", "8i", 0.1695, 0.1695, 0.9738], ["As", "8i", 0.1791, 0.1791, 0.6981], ["As", "16j", 0.0922, 0.3982, 0.3444]], "relaxed_in": "r²SCAN+rVV10", "before_relaxation": {"source": "a measured one from the Crystallography Open Database", "space_group": "I-42m", "cell": {"a": 14.486, "c": 13.551}, "sites": [["Ba", "2a", 0, 0, 0], ["Ba", "8i", 0.1676, 0.1676, 0.3249], ["Ba", "16j", 0.1253, 0.3668, 0.5847], ["Sn", "16j", 0.0496, 0.2278, 0.8342], ["Si", "4d", 0, 0.5, 0.25], ["Si", "8i", 0.0845, 0.0845, 0.6001], ["As", "4e", 0, 0, 0.2826], ["As", "8g", 0.1868, 0, 0.5], ["As", "8i", 0.1691, 0.1691, 0.9753], ["As", "8i", 0.1791, 0.1791, 0.6992], ["As", "16j", 0.0924, 0.3979, 0.3442]]}}, "values": {"formation_energy_eV_per_atom": -0.858, "energy_above_hull_meV_per_atom": 0, "cohesive_energy_eV_per_atom": 3.98, "band_gap_eV": 0.92, "gap_is_direct": false, "least_direct_gap_eV": 1.01, "density_g_per_cm3": 5.29, "volume_Å3_per_atom": 29.18, "magnetic_order": "none", "formation_energy_with_spin_orbit_eV_per_atom": -0.858, "band_gap_with_spin_orbit_eV": 0.9, "least_direct_gap_with_spin_orbit_eV": 0.97, "dimensions_of_bonding": 3, "is_polar": false, "nearest_neighbours_Å": {"Si–As": 2.35, "Sn–As": 2.72, "Ba–As": 3.23}, "neighbours": {"Ba1": "6 As (4 at 3.49 and 2 at 3.88 Å) [BaAs₆ octahedron, uneven bonds, angles 84 to 96°]", "Ba2": "7 As at 3.40 to 3.90 Å", "Ba3": "7 As at 3.23 to 3.61 Å, 1 Si at 3.48 Å and 1 Sn at 3.57 Å", "Sn": "3 As at 2.72 Å [SnAs₃ trigonal pyramid]", "Si1 and Si2": "4 As at 2.35 to 2.37 Å [SiAs₄ tetrahedron, angles 103 to 116°]", "As1": "2 Si at 2.35 Å (95° apart) and 3 Ba (2 at 3.48 and 1 at 3.88 Å)", "As2": "2 Si at 2.35 Å (102° apart) and 4 Ba (2 at 3.38 and 2 at 3.40 Å)", "As3": "2 Sn at 2.72 Å (84° apart) and 4 Ba (2 at 3.37, 1 at 3.49 and 1 at 3.90 Å)", "As4": "1 Si at 2.36 Å, 2 Sn at 2.72 Å and 3 Ba (2 at 3.23 and 1 at 3.59 Å)", "As5": "1 Si at 2.37 Å, 1 Sn at 2.72 Å (Si–As–Sn 110°) and 5 Ba at 3.33 to 3.61 Å"}, "shortest_distances_of_other_pairs_Å": {"Si–Si": 3.47, "Sn–Sn": 3.65, "Sn–Si": 3.84}, "lowest_mixture_of_other_formulas": [{"formula": "Ba3Sn2As4", "space_group": "P2_1/c", "share_of_atoms": 0.367, "formation_energy_eV_per_atom": -1.022, "structure_is_from": "the Materials Project"}, {"formula": "Ba3Si4As6", "space_group": "P2_1/m", "share_of_atoms": 0.265, "formation_energy_eV_per_atom": -0.766, "structure_is_by_analogy": true}, {"formula": "BaSn2As2", "space_group": "R-3m", "share_of_atoms": 0.204, "formation_energy_eV_per_atom": -0.662, "structure_is_by_analogy": true}, {"formula": "BaSiAs2", "space_group": "C2/c", "share_of_atoms": 0.163, "formation_energy_eV_per_atom": -0.826, "structure_is_from": "Alexandria"}], "energy_above_that_mixture_meV_per_atom": -10}, "measured": ["Measured at an unlisted temperature: a = 14.486 Å and c = 13.551 Å (Liu et al., Inorganic Chemistry, 2013; COD 4336483). The relaxed volume is 0.6% larger. In the measured cell, the relaxed fractional coordinates put every atom within 0.03 Å of its measured place.", "Measured: volume 29.01 Å³/atom (296 K, diffraction)."], "notes_on_the_results": {"notes": ["Through its 6 As, Ba1 shares corners with 16 Ba (Ba–As–Ba 99 to 155°), 8 Sn and 4 Si. Through its 7 As, Ba2 shares faces with 2 Ba and 2 Sn, edges with 4 Ba and 3 Si, and corners with 7 Ba and 3 Si. Through its 7 As, Ba3 shares faces with 2 Ba and 1 Si, edges with 7 Ba, 2 Sn and 1 Si, and corners with 4 Ba, 4 Sn and 2 Si. Through its 3 As, Sn shares a face with 1 Ba, edges with 2 Ba and 1 Sn, and corners with 5 Ba and 2 Si. Through its 4 As, Si1 shares faces with 4 Ba, and corners with 8 Ba and 4 Sn. Through its 4 As, Si2 shares edges with 5 Ba, and corners with 4 Ba, 2 Sn and 3 Si (Si–As–Si 95 to 102°).", "The formation energy is relative to bcc Ba, grey Sn, diamond Si and grey As.", "The relaxed crystal is itself among the listed phases, one from the Materials Project, and the Materials Project or the COD lists a sample in its space group.", "No moments survive from a start with parallel spins.", "The band gap is indirect, from the zone-boundary point k = (0.5, 0.5, 0) to the zone-boundary point k = (1, 0, 0). The least direct gap lies at the zone-boundary point k = (1, 0, 0). Here k is in the reciprocal axes of the conventional cell.", "At its size, the gap in r²SCAN+rVV10 is typically 20 to 40% too narrow, by our tests, and can be under half the real one."], "on_the_method": {"known_error": "On compounds with a large volume per atom in our tests, it missed measured formation enthalpies by 0.06 eV per atom and volumes by 1.7% on average. Its competing phases and elements may have used any of our builds. Put on one zero, their energies agreed within 0.13 meV per atom in nine of ten, but about one magnetic run in fifty ended in another state."}}, "run_times": {"relaxation_and_ground_state": ["The learned potential PET-MAD, first guess at the structure, which DFT may not use (49 atoms): 26 s on 4 vCPUs (Intel Xeon).", "r²SCAN+rVV10 single point, 2 runs (49 atoms): 23 s (2×2×2 k-mesh, spin-polarised) and 27 s (3×3×3 k-mesh) on 16 vCPUs (AMD EPYC).", "r²SCAN+rVV10 single point (49 atoms, 4 k-points): 42 s on 4 vCPUs (AMD EPYC).", "r²SCAN+rVV10 relaxation (49 atoms, 3×3×3 k-mesh, 6 steps): 55 s on 16 vCPUs (AMD EPYC).", "r²SCAN+rVV10 single point with band energies, 3 runs (49 atoms, 2×2×2 k-mesh): from 45 s (bands at 15 k-points) to 83 s (bands at 30 k-points) on 16 vCPUs (AMD EPYC), summing to 3.4 min.", "r²SCAN+rVV10+SOC single point with band energies (49 atoms, 4 k-points, bands at 8 k-points): 2.5 min on 16 vCPUs (AMD EPYC).", "Together these used 2.1 vCPU-hours."]}}